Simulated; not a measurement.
{"subject": "A step of wet etching: the Ge–Ge bond of GeH(GeH₃)(OH)–GeH₃, attacked in water by H₂O₂, as an oxidant, with 3 further water molecules", "context": "The cluster is a free molecule that stands for one site of germanium, with no lattice to hold it. The etchant is met in peroxide baths. Clusters and etchants are crossed systematically, so this needn't be a workable etch, and one step's rate isn't a film's etch rate.", "cluster_smiles": "[OH][GeH:1]([GeH3])[GeH3:2]", "etchant_smiles": "[OH:3][OH:4]", "numbered_atoms": "1 is the centre, 2 leaves it, and 3 or an atom like it attacks, and parts from 4. Protons on N, O, S and halogens are free to move, so the names are of the starting forms.", "total_charge": 0, "method": {"search": "A learned potential (OrbMol-v2), with a correction for the solvent that we fitted to DFT, searched at random for the complexes, intermediates and saddles, with protons passing directly or by way of the other molecules. It kept only paths on which the named etchant breaks the named bond, though a water may bind the centre too, and which leave the cluster's other bonds whole. So an attack by another of the molecules, on another bond or on a capping group may be faster. Most of that search ran on a quicker network that we taught to copy the potential, which then refined the lowest. A further search sought only a 1,2-shift, in which the oxidant's O binds one end of the bond, and the other end moves on to it as the oxidant splits. All structures are closed shells, so no path by way of radicals, or of the solid's own electrons and holes, was searched.", "structures_and_vibrations": "B3LYP-D4 in PySCF, in a C-PCM continuum of water with SMD's radii (but at least 2 Å for metals), then converged the lowest candidates, followed each saddle downhill to both its ends by relaxations in short steps, and gave the vibrations, by differences of its forces. Its basis is def2-SVP on H to F, and def2-TZVP on heavier atoms without the main groups' f functions, with diffuse functions on N, chalcogens and halogens. Every structure, vibration and energy here is from DFT or beyond. ", "energies": "Final energies are single points by PySCF, in the def2-TZVPD basis with density fitting, in SMD's continuum of water at 25 °C, with SMD18's radii for Br and I and at least 2 Å for each metal. Elements past Kr have def2's scalar-relativistic core potentials, and there is no other relativity, no spin–orbit coupling and no counterpoise correction. The second continuum is C-PCM, with 1.2 times the van der Waals radii (1.32 Å for H, and at least 2.4 Å for metals) and no surface tensions. The values in a vacuum are on the same structures. There most ions with two or more negative charges don't bind their last electrons, which only the basis holds in. CCSD(T) is a composite estimate of its basis limit in a vacuum, with ωB97M-V's solvation energy added: Hartree–Fock in quadruple zeta, MP2's correlation extrapolated from triple and quadruple zeta (both by PySCF), and Psi4's DLPNO-CCSD(T) less its local MP2 in triple zeta, with its normal cut-offs, but for a tight one on pairs and looser ones on triples. The bases are jun-cc-pV(n+d)Z for H, B to F and Al to Cl, cc-pwCVnZ for the d block, and aug-cc-pwCVnZ less its highest diffuse shell for the heavier p block, with core potentials from Cu on. The d block's outer cores and the heavier p block's d shells are correlated, and other cores are frozen. On 14 small reactions of ours, the local approximation was 0.014 eV (0.6% of their mean size) from canonical CCSD(T) on average, and at most 0.04 eV (3%), and bound every complex a little too weakly.", "charges_and_bond_orders": "Charges, Wiberg's bond orders (both in intrinsic atomic orbitals) and frontier levels are ωB97M-V's in SMD. Atoms are numbered by their lines in that point's own structure, and angles are in degrees.", "free_energies": "A free energy adds to each method's energy the zero-point and thermal terms of a rigid rotor and harmonic oscillator, with Grimme's free-rotor entropy for soft modes, at 1 mol/L. Each state is the lowest arrangement that was found for it, with no symmetry number or entropy of conformers, so values are for one bond. Changes of conformer and of hydrogen bonds, the moves of protons away from an intermediate's centre or within the reactants' and products' complexes, and a metal's uptake of water are all taken to be fast.", "barriers_and_rates": "The barrier is the largest rise in free energy along the path, from the separate reactants, their complex, or any intermediate that is reached before that rise's top. B3LYP-D4, with estimated thermal terms, judges which minima off the path are so reached. But where such a minimum seemed deep enough to raise the barrier, and its way in lay within about 30 kJ/mol of that top, ωB97M-V at 25 °C settles it for all methods. Every method's barrier is along the path that is lowest by ωB97M-V, which needn't be its own lowest. Rates are Eyring's, with no tunnelling or recrossing. The continuum is that of pure water at 25 °C at every temperature, which is a rough stand-in for a hot or concentrated bath, and its own entropy is counted in the energy. Bringing molecules together costs a gas's entropy here, so a barrier from the separate reactants probably grows too fast with temperature, by roughly 15 kJ/mol in 100 K, and these rates give no reliable activation energy."}, "known_errors": "These calculations missed their check against measurements, in every method. On 31 measured rates of molecules in water, ωB97M-V's barriers are 13 kJ/mol (17%) off on average, which is over a hundredfold in rate. It orders 49 of 53 clearly different pairs of molecules' rates rightly, but its differences are about as far off as the measured ones are large. Against 19 etch rates of Si, Ge and their compounds, each taken as one site's barrier, it's 27 kJ/mol (30%) off, and orders only 16 of 21 clear pairs rightly, so it doesn't predict selectivities. Its 22 activation energies are 30 kJ/mol (51%) too low on average. No molecule tested an oxidation, fluoride's attack on Si, or any bond of Si or Ge but Si–O, and nothing tested HfO₂, ZrO₂, a low-k film or any III–V compound but AlN. For bonds of Ge, ωB97M-V rightly makes SiGe slower than Si in TMAH, but with a barrier 40 kJ/mol (46%) too high. That of Ge in H₂O₂ is 57 (83%) too high, which wrongly makes it slower than Si there, though it really etches far faster. In our oxidations by peroxides, ωB97M-V is on average 14 kJ/mol (about 12% of the barrier) above CCSD(T) at 100 highest saddles whose O–O is over 1.7 Å, by up to 49, but on average level with it at 292 shorter ones. So a barrier with a long O–O is probably too high, and its choice between two mechanisms with unlike O–O lengths is unreliable. The products' complex is the lowest oxidised form that was found, which may lie further steps beyond the last saddle. In our own tests, three new searches in place of the one, with an earlier and less thorough way of following them up, moved 102 barriers by 4 kJ/mol (6%) on average, 13 of them by over 10, and by at most 26. Converging and vibrating the structures again in a triple-zeta basis on every atom moved 21 smaller cases' barriers by 1.2 kJ/mol (1.4%) on average, and by at most 4. The forces leave out the grid's response. Adding it, on a finer grid, moved 34 structures' free energies by 0.3 kJ/mol on average (0.4% of a typical barrier), and by at most 3.", "separate_reactants": {"about": "The zero of every level is the cluster alone at 1 mol/L, and the etchant together with its waters at 1 mol/L, each in the continuum.", "cluster": {"centre": "Ge2", "centre's_charge": 0.59, "centre's_neighbours": [{"atoms": "Ge2–Ge4", "group": "GeH₃, which leaves", "length_ang": 2.443, "bond_order": 0.96, "charge": 0.25}, {"atoms": "Ge2–O1", "group": "OH", "length_ang": 1.845, "bond_order": 0.73, "charge": -0.89, "hydrogen_bonds_accepted": 0, "angle_from_the_leaving_atom": 108}, {"atoms": "Ge2–Ge3", "group": "GeH₃", "length_ang": 2.444, "bond_order": 0.96, "charge": 0.25, "angle_from_the_leaving_atom": 114}, {"atoms": "Ge2–H6", "group": "H", "length_ang": 1.544, "bond_order": 0.95, "charge": -0.09, "angle_from_the_leaving_atom": 112}], "highest_filled_eV": -9.004, "lowest_empty_eV": 1.026}, "etchant_with_its_waters": {"molecules": "H₂O₂ + 3 H₂O", "highest_filled_eV": -10.452}}, "mechanism": "oxidation in several steps", "lowest_path_found": [{"point": "the reactants' complex", "molecules": "Ge₃H₈O + H₂O₂ + 3 H₂O", "free_energy_at_25_C_kJ_per_mol": {"ωB97M-V": 21.3, "PBE0-D3(BJ)": 17.8, "r²SCAN-D4": 16.5, "LC-ωPBE-D3(BJ)": 22.1, "ωB97M-V in C-PCM": 23.3}, "energy_without_thermal_terms_by_ωB97M-V_kJ_per_mol": -36.9, "centre": "Ge2", "centre's_charge": 0.56, "centre's_neighbours": [{"atoms": "Ge2–Ge4", "group": "GeH₃, which leaves", "length_ang": 2.435, "bond_order": 0.98, "charge": 0.28}, {"atoms": "Ge2–O1", "group": "OH", "length_ang": 1.853, "bond_order": 0.7, "charge": -0.81, "hydrogen_bonds_accepted": 2, "angle_from_the_leaving_atom": 103}, {"atoms": "Ge2–Ge3", "group": "GeH₃", "length_ang": 2.442, "bond_order": 0.96, "charge": 0.26, "angle_from_the_leaving_atom": 116}, {"atoms": "Ge2–H11", "group": "H", "length_ang": 1.547, "bond_order": 0.94, "charge": -0.09, "angle_from_the_leaving_atom": 113}]}, {"point": "saddle 1", "what": "Between the two ends of its descents, Ge2–O5 forms, H23 moves from O5 to O8 and H25 moves from O8 to O9.", "unstable_mode_per_cm": "400i", "that_mode_mostly_changes": ["O8–H25", "O9–H25"], "free_energy_at_25_C_kJ_per_mol": {"PBE0-D3(BJ)": 103.5, "r²SCAN-D4": 91.5, "LC-ωPBE-D3(BJ)": 108.6, "ωB97M-V in C-PCM": 111.3}, "energy_without_thermal_terms_by_ωB97M-V_kJ_per_mol": 62.2, "centre": "Ge2", "centre's_charge": 0.58, "centre's_neighbours": [{"atoms": "Ge2–Ge4", "group": "GeH₃, which leaves", "length_ang": 2.433, "bond_order": 0.97, "charge": 0.26}, {"atoms": "Ge2–O1", "group": "OH", "length_ang": 1.912, "bond_order": 0.6, "charge": -0.95, "hydrogen_bonds_accepted": 0, "angle_from_the_leaving_atom": 97}, {"atoms": "Ge2–Ge3", "group": "GeH₃", "length_ang": 2.442, "bond_order": 0.95, "charge": 0.24, "angle_from_the_leaving_atom": 119}, {"atoms": "Ge2–O5", "group": "O(O)", "length_ang": 2.417, "bond_order": 0.2, "charge": -0.55, "hydrogen_bonds_accepted": 1, "angle_from_the_leaving_atom": 84}, {"atoms": "Ge2–H11", "group": "H", "length_ang": 1.544, "bond_order": 0.92, "charge": -0.11, "angle_from_the_leaving_atom": 117}], "other_changing_bonds": [{"atoms": "O5–H23", "length_ang": 1.443, "bond_order": 0.25}, {"atoms": "O8–H23", "length_ang": 1.065, "bond_order": 0.6}, {"atoms": "O8–H25", "length_ang": 1.322, "bond_order": 0.33}, {"atoms": "O9–H25", "length_ang": 1.125, "bond_order": 0.51}]}, {"point": "intermediate 1", "what": "an adduct", "molecules": "Ge₃H₉O₃⁻ + H₃O⁺ + 2 H₂O", "free_energy_at_25_C_kJ_per_mol": {"ωB97M-V": 99.4, "PBE0-D3(BJ)": 94.2, "r²SCAN-D4": 80.6, "LC-ωPBE-D3(BJ)": 99.0, "ωB97M-V in C-PCM": 105.4}, "energy_without_thermal_terms_by_ωB97M-V_kJ_per_mol": 42.6, "centre": "Ge2", "centre's_charge": 0.56, "centre's_neighbours": [{"atoms": "Ge2–Ge4", "group": "GeH₃, which leaves", "length_ang": 2.439, "bond_order": 0.96, "charge": 0.25}, {"atoms": "Ge2–O1", "group": "OH", "length_ang": 2.016, "bond_order": 0.47, "charge": -0.9, "hydrogen_bonds_accepted": 1, "angle_from_the_leaving_atom": 97}, {"atoms": "Ge2–Ge3", "group": "GeH₃", "length_ang": 2.445, "bond_order": 0.95, "charge": 0.24, "angle_from_the_leaving_atom": 117}, {"atoms": "Ge2–O6", "group": "O(O)", "length_ang": 2.137, "bond_order": 0.35, "charge": -0.55, "hydrogen_bonds_accepted": 1, "angle_from_the_leaving_atom": 92}, {"atoms": "Ge2–H11", "group": "H", "length_ang": 1.548, "bond_order": 0.91, "charge": -0.11, "angle_from_the_leaving_atom": 118}]}, {"point": "saddle 2", "what": "Between the two ends of its descents, Ge4–O5 forms, Ge2–Ge4 breaks and O5–O6 breaks.", "unstable_mode_per_cm": "493i", "that_mode_mostly_changes": ["O5–O6", "Ge4–O5"], "free_energy_at_25_C_kJ_per_mol": {"ωB97M-V": 150.3, "PBE0-D3(BJ)": 140.6, "r²SCAN-D4": 107.8, "LC-ωPBE-D3(BJ)": 173.1, "ωB97M-V in C-PCM": 153.0}, "energy_without_thermal_terms_by_ωB97M-V_kJ_per_mol": 97.6, "centre": "Ge2", "centre's_charge": 0.68, "centre's_neighbours": [{"atoms": "Ge2–Ge4", "group": "GeH₃, which leaves", "length_ang": 2.54, "bond_order": 0.75, "charge": 0.26}, {"atoms": "Ge2–O1", "group": "OH", "length_ang": 1.922, "bond_order": 0.57, "charge": -0.94, "hydrogen_bonds_accepted": 0, "angle_from_the_leaving_atom": 90}, {"atoms": "Ge2–Ge3", "group": "GeH₃", "length_ang": 2.442, "bond_order": 0.95, "charge": 0.23, "angle_from_the_leaving_atom": 122}, {"atoms": "Ge2–O5", "group": "O(O)", "length_ang": 2.05, "bond_order": 0.41, "charge": -0.51, "hydrogen_bonds_accepted": 1, "angle_from_the_leaving_atom": 68}, {"atoms": "Ge2–H11", "group": "H", "length_ang": 1.543, "bond_order": 0.92, "charge": -0.11, "angle_from_the_leaving_atom": 119}], "other_changing_bonds": [{"atoms": "Ge4–O5", "length_ang": 2.585, "bond_order": 0.18}, {"atoms": "O5–O6", "length_ang": 1.664, "bond_order": 0.72}], "other_imaginary_modes_counted_as_real_per_cm": ["33i"]}, {"point": "the products' complex", "molecules": "Ge₃H₈O₂ + 4 H₂O", "free_energy_at_25_C_kJ_per_mol": {"ωB97M-V": -356.4, "PBE0-D3(BJ)": -343.5, "r²SCAN-D4": -354.4, "LC-ωPBE-D3(BJ)": -354.5, "ωB97M-V in C-PCM": -353.2}, "energy_without_thermal_terms_by_ωB97M-V_kJ_per_mol": -417.0, "centre": "Ge2", "centre's_charge": 1.02, "centre's_neighbours": [{"atoms": "Ge2–Ge4", "group": "GeH₃(O), which leaves", "length_ang": 3.26, "bond_order": 0, "charge": 0.81}, {"atoms": "Ge2–O1", "group": "OH", "length_ang": 1.822, "bond_order": 0.74, "charge": -0.85, "hydrogen_bonds_accepted": 1}, {"atoms": "Ge2–Ge3", "group": "GeH₃", "length_ang": 2.434, "bond_order": 0.94, "charge": 0.27}, {"atoms": "Ge2–O6", "group": "O(Ge)", "length_ang": 1.814, "bond_order": 0.73, "charge": -0.92, "hydrogen_bonds_accepted": 1}, {"atoms": "Ge2–H11", "group": "H", "length_ang": 1.538, "bond_order": 0.92, "charge": -0.09}], "imaginary_modes_counted_as_real_per_cm": ["13i"]}], "barrier": {"at_25_C_kJ_per_mol": {"ωB97M-V": 150.3, "PBE0-D3(BJ)": 140.6, "r²SCAN-D4": 107.8, "LC-ωPBE-D3(BJ)": 173.1, "ωB97M-V in C-PCM": 153.0}, "range_over_the_methods_kJ_per_mol": 65.3, "that_range_as_percent_of_ωB97M-V's_barrier": 43, "by_ωB97M-V_it_runs": "from the separate reactants to saddle 2", "its_parts_by_ωB97M-V_kJ_per_mol": {"energy_in_a_vacuum": 70.8, "the_continuum": 26.8, "zero_point_energy": 0.0, "thermal_enthalpy": 0.9, "minus_T_times_entropy": 51.7}, "the_same_rise_by_the_structures'_B3LYP-D4_kJ_per_mol": 138.1}, "rates": [{"celsius": 25, "barrier_by_ωB97M-V_kJ_per_mol": 150.3, "log10_of_the_rate_per_second_with_1_mol_per_L_of_etchant": {"ωB97M-V": -13.5, "PBE0-D3(BJ)": -11.8, "r²SCAN-D4": -6.1, "LC-ωPBE-D3(BJ)": -17.5, "ωB97M-V in C-PCM": -14.0}, "log10_of_the_dilute_rate_constant_from_the_separate_reactants_by_ωB97M-V_L_per_mol_s": -13.5}, {"celsius": 80, "barrier_by_ωB97M-V_kJ_per_mol": 160.5, "log10_of_the_rate_per_second_with_1_mol_per_L_of_etchant": {"ωB97M-V": -10.9, "PBE0-D3(BJ)": -9.4, "r²SCAN-D4": -4.6, "LC-ωPBE-D3(BJ)": -14.3, "ωB97M-V in C-PCM": -11.3}}], "another_path": {"mechanism": "oxidation in one step", "points": ["the reactants' complex", {"point": "saddle 3", "what": "Between the two ends of its descents, Ge2–O6 forms, Ge4–O6 forms, Ge2–Ge4 breaks and O5–O6 breaks.", "unstable_mode_per_cm": "490i", "that_mode_mostly_changes": ["O5–O6", "Ge4–O6", "Ge2–O6"], "free_energy_at_25_C_kJ_per_mol": {"ωB97M-V": 150.3, "PBE0-D3(BJ)": 139.8, "r²SCAN-D4": 109.0, "LC-ωPBE-D3(BJ)": 172.2, "ωB97M-V in C-PCM": 162.7}, "energy_without_thermal_terms_by_ωB97M-V_kJ_per_mol": 90.9, "centre": "Ge2", "centre's_charge": 0.67, "centre's_neighbours": [{"atoms": "Ge2–Ge4", "group": "GeH₃, which leaves", "length_ang": 2.538, "bond_order": 0.75, "charge": 0.27}, {"atoms": "Ge2–O1", "group": "OH", "length_ang": 1.919, "bond_order": 0.57, "charge": -0.94, "hydrogen_bonds_accepted": 0, "angle_from_the_leaving_atom": 90}, {"atoms": "Ge2–Ge3", "group": "GeH₃", "length_ang": 2.442, "bond_order": 0.95, "charge": 0.23, "angle_from_the_leaving_atom": 124}, {"atoms": "Ge2–O6", "group": "O(O)", "length_ang": 2.077, "bond_order": 0.4, "charge": -0.51, "hydrogen_bonds_accepted": 1, "angle_from_the_leaving_atom": 67}, {"atoms": "Ge2–H11", "group": "H", "length_ang": 1.542, "bond_order": 0.92, "charge": -0.11, "angle_from_the_leaving_atom": 117}], "other_changing_bonds": [{"atoms": "Ge4–O6", "length_ang": 2.587, "bond_order": 0.18}, {"atoms": "O5–O6", "length_ang": 1.666, "bond_order": 0.72}]}, "the products' complex"], "barrier_at_25_C_kJ_per_mol": {"ωB97M-V": 150.3, "PBE0-D3(BJ)": 139.8, "r²SCAN-D4": 109.0, "LC-ωPBE-D3(BJ)": 172.2, "ωB97M-V in C-PCM": 162.7}}, "rival_saddles": [{"between_the_same_states_as": "saddle 3", "point": "saddle 4", "what": "Between the two ends of its descents, Ge2–O5 forms, Ge4–O5 forms, Ge2–Ge4 breaks, O5–O6 breaks, H10 moves from O1 to O7 and H20 moves from O7 to O6.", "unstable_mode_per_cm": "541i", "that_mode_mostly_changes": ["O5–O6", "Ge4–O5", "Ge2–O5"], "free_energy_at_25_C_kJ_per_mol": {"ωB97M-V": 163.9, "PBE0-D3(BJ)": 137.2, "r²SCAN-D4": 92.1, "LC-ωPBE-D3(BJ)": 193.2, "ωB97M-V in C-PCM": 159.3}, "energy_without_thermal_terms_by_ωB97M-V_kJ_per_mol": 109.7, "centre": "Ge2", "centre's_charge": 0.69, "centre's_neighbours": [{"atoms": "Ge2–Ge4", "group": "GeH₃(O), which leaves", "length_ang": 2.623, "bond_order": 0.64, "charge": 0.34}, {"atoms": "Ge2–O1", "group": "OH", "length_ang": 1.826, "bond_order": 0.75, "charge": -0.85, "hydrogen_bonds_accepted": 1, "angle_from_the_leaving_atom": 126}, {"atoms": "Ge2–Ge3", "group": "GeH₃", "length_ang": 2.468, "bond_order": 0.9, "charge": 0.24, "angle_from_the_leaving_atom": 97}, {"atoms": "Ge2–O5", "group": "OH(Ge)(O)", "length_ang": 2.273, "bond_order": 0.28, "charge": -0.44, "hydrogen_bonds_accepted": 0, "angle_from_the_leaving_atom": 59}, {"atoms": "Ge2–H11", "group": "H", "length_ang": 1.543, "bond_order": 0.93, "charge": -0.09, "angle_from_the_leaving_atom": 111}], "other_changing_bonds": [{"atoms": "Ge4–O5", "length_ang": 2.423, "bond_order": 0.23}, {"atoms": "O5–O6", "length_ang": 1.772, "bond_order": 0.66}]}], "net_reaction": {"about": "That bond's reaction with the neutral reagent, between separate molecules in the continuum with no explicit water, each at 1 mol/L but for water, which is pure. The path's own products may differ from these, as by taking up water. Against eight measured equilibria, ωB97M-V's net reactions are 28 kJ/mol (109%) too favourable for the four in which HF replaces a borate's OH, and 6 (47%) off on average for the rest.", "smiles": "OO + [OH][GeH]([GeH3])[GeH3] >> O + [OH][GeH]([GeH3])[O][GeH3]", "free_energy_at_25_C_kJ_per_mol": {"ωB97M-V": -367.7, "PBE0-D3(BJ)": -350.6, "r²SCAN-D4": -360.7, "LC-ωPBE-D3(BJ)": -366.3, "CCSD(T)": -373.7, "ωB97M-V in C-PCM": -362.1}, "energy_without_thermal_terms_by_ωB97M-V_kJ_per_mol": -383.4}, "starts_in_the_search": 14472, "series": ["Ge(GeH₃)–GeH₃, with H or OH on the centre, in which what changes is the number of OH groups on the centre", "GeH(GeH₃)(OH)–GeH₃ with each etchant"], "structures_ang": {"the separate cluster": ["O 2.057 -0.289 0.924", "Ge 0.764 0.193 -0.300", "Ge -0.419 -1.825 -1.007", "Ge -0.672 1.883 0.724", "H 1.656 -0.690 1.712", "H 1.636 0.779 -1.431", "H -1.472 -1.474 -2.078", "H 0.562 -2.861 -1.594", "H -1.140 -2.458 0.201", "H -1.389 1.284 1.951", "H 0.155 3.101 1.184", "H -1.737 2.357 -0.285"], "the reactants' complex": ["O -0.461 0.201 0.565", "Ge 0.176 -1.055 1.770", "Ge -0.015 -3.203 0.626", "Ge 2.433 -0.262 2.221", "O -0.549 0.308 -2.661", "O 0.636 -0.035 -1.913", "O 0.050 2.838 0.342", "O -2.608 -0.551 -0.976", "O -0.533 2.947 -2.317", "H -1.344 -0.050 0.198", "H -0.759 -0.959 3.000", "H 0.252 -4.367 1.602", "H 1.006 -3.274 -0.525", "H -1.434 -3.357 0.039", "H 2.394 1.149 2.840", "H 3.224 -0.210 0.900", "H 3.142 -1.221 3.196", "H -0.554 1.311 -2.612", "H 0.320 0.025 -0.969", "H -0.555 3.334 0.914", "H -0.155 1.881 0.511", "H -1.974 -0.312 -1.691", "H -2.584 -1.520 -0.938", "H 0.203 3.388 -2.769", "H -0.311 2.994 -1.351"], "saddle 1": ["O 2.263 3.215 1.828", "Ge 0.928 2.061 1.090", "Ge -0.257 1.337 3.099", "Ge 2.460 0.505 0.015", "O -0.791 0.633 0.171", "O -0.894 0.828 -1.275", "O -2.441 -2.859 -3.268", "O -0.423 -1.837 0.310", "O -0.419 -1.649 -2.107", "H 1.849 3.919 2.350", "H 0.196 3.072 0.181", "H -1.654 1.989 3.200", "H 0.536 1.727 4.368", "H -0.453 -0.193 3.120", "H 2.447 -0.851 0.755", "H 3.911 1.037 0.048", "H 2.082 0.240 -1.455", "H -1.805 1.150 -1.387", "H -0.641 -0.674 -2.042", "H -2.148 -3.598 -3.825", "H -3.060 -3.257 -2.634", "H 0.467 -1.999 0.662", "H -0.565 -0.782 0.345", "H -1.202 -2.118 -2.538", "H -0.385 -1.895 -1.010"], "intermediate 1": ["O 0.449 0.649 -2.204", "Ge -0.614 0.542 -0.494", "Ge -0.229 -1.871 -0.399", "Ge -2.736 1.287 -1.436", "O -2.324 -0.568 1.729", "O -1.400 0.529 1.494", "O 0.858 0.099 2.710", "O 2.803 0.382 -1.162", "O 2.704 -0.538 1.141", "H 0.370 1.535 -2.590", "H 0.292 1.599 0.183", "H 0.027 -2.403 1.025", "H 0.988 -2.259 -1.271", "H -1.449 -2.631 -0.970", "H -3.047 0.542 -2.753", "H -3.909 1.032 -0.461", "H -2.714 2.800 -1.753", "H -3.160 -0.221 1.373", "H -0.059 0.215 2.282", "H 1.886 -0.263 1.757", "H 0.761 -0.609 3.366", "H 1.897 0.517 -1.621", "H 3.229 1.253 -1.146", "H 2.687 -0.114 0.152", "H 2.688 -1.506 1.047"], "saddle 2": ["O -2.799 1.512 2.082", "Ge -1.543 1.017 0.714", "Ge -2.545 -1.056 -0.100", "Ge 0.329 1.034 2.430", "O 0.300 0.728 -0.136", "O 0.528 0.685 -1.784", "O 1.227 -1.867 0.300", "O 3.061 1.287 -1.873", "O 0.448 -1.853 -2.292", "H -2.894 0.802 2.735", "H -1.799 2.294 -0.113", "H -1.829 -2.286 0.495", "H -2.458 -1.160 -1.639", "H -4.036 -1.135 0.297", "H 0.420 2.514 2.867", "H 1.762 0.517 2.210", "H -0.279 0.222 3.601", "H 1.513 0.927 -1.830", "H 0.462 -0.311 -2.017", "H 2.187 -1.838 0.433", "H 0.947 -0.920 0.250", "H 3.208 2.243 -1.791", "H 3.516 0.899 -1.107", "H -0.474 -2.151 -2.350", "H 0.746 -2.105 -1.382"], "the products' complex": ["O 0.915 0.897 -1.291", "Ge 0.329 1.794 0.182", "Ge 2.140 2.100 1.778", "Ge -2.672 0.615 0.664", "O 0.243 -1.837 1.068", "O -0.877 0.690 0.968", "O -1.093 -2.884 -1.127", "O -1.040 -0.536 -2.529", "O 2.491 -1.126 -0.301", "H -0.321 0.009 -2.116", "H -0.437 2.994 -0.402", "H 2.508 0.729 2.372", "H 1.677 3.046 2.900", "H 3.358 2.703 1.057", "H -2.981 -0.845 0.303", "H -3.346 1.035 1.980", "H -2.990 1.585 -0.486", "H 1.558 0.194 -1.018", "H -0.170 -0.942 1.116", "H -0.248 -2.279 0.335", "H -2.022 -3.056 -0.913", "H -1.106 -2.056 -1.671", "H -0.782 -0.637 -3.457", "H 3.130 -0.751 0.324", "H 1.736 -1.439 0.265"], "saddle 3": ["O -1.811 2.312 1.695", "Ge -1.089 0.740 0.864", "Ge -0.125 1.709 -1.159", "Ge 0.245 0.233 2.963", "O -0.215 -2.189 -0.474", "O -0.065 -1.063 0.745", "O 2.610 -0.382 0.200", "O 1.833 -1.733 -2.001", "O -2.298 -1.394 -1.826", "H -1.117 2.967 1.866", "H -2.468 0.061 0.735", "H 0.014 0.669 -2.290", "H 1.281 2.277 -0.862", "H -1.001 2.873 -1.676", "H -0.837 -0.119 4.009", "H 1.384 -0.794 3.086", "H 0.832 1.621 3.320", "H 0.577 -2.002 -1.096", "H -1.039 -1.869 -0.977", "H 1.681 -0.579 0.475", "H 2.630 0.580 0.085", "H 2.306 -1.167 -1.338", "H 1.567 -1.122 -2.707", "H -2.913 -0.943 -1.223", "H -1.980 -0.690 -2.416"], "saddle 4": ["O 1.466 -0.637 -0.178", "Ge 0.535 0.663 -1.060", "Ge 0.535 -0.372 -3.301", "Ge -2.044 1.112 -0.895", "O -0.434 1.251 0.910", "O 0.054 1.750 2.539", "O 2.151 0.072 2.376", "O -1.249 -1.025 1.992", "O -0.154 -2.767 0.193", "H 1.733 -0.367 0.738", "H 1.320 1.990 -0.996", "H -0.080 0.591 -4.334", "H 1.978 -0.723 -3.726", "H -0.306 -1.663 -3.258", "H -2.958 0.398 0.109", "H -2.245 2.635 -0.877", "H -2.375 0.570 -2.310", "H -0.750 0.365 1.296", "H 0.273 2.663 2.283", "H 1.443 0.759 2.509", "H 2.989 0.557 2.420", "H -0.929 -1.734 1.379", "H -0.765 -1.171 2.819", "H -0.687 -2.869 -0.610", "H 0.498 -2.048 -0.021"]}, "run_times": ["search by a learned potential (OrbMol-v2) plus a model of solvation, 3 runs (25 atoms): 246 to 604 s each on 32 vCPUs (AMD EPYC).", "convergence of saddles, with the descents to their ends, by B3LYP-D4 in C-PCM water, in PySCF, 5 runs (25 atoms): 668 to 1,724 s each on 8 vCPUs (AMD EPYC).", "relaxation of the lowest candidates by B3LYP-D4 in C-PCM water, in PySCF, 4 runs (25 atoms): 92 to 1,010 s each on 8 vCPUs (AMD EPYC).", "vibrations by B3LYP-D4 in C-PCM water, in PySCF, 10 runs (12 to 25 atoms): 171 to 1,226 s each on 16 vCPUs (AMD EPYC, Intel Xeon).", "def2-TZVPD single points in PySCF, in four functionals in SMD water, and in ωB97M-V also in C-PCM and a vacuum, 14 runs (3 to 25 atoms): 18 to 2,028 s each on 4 vCPUs (AMD EPYC, Intel Xeon).", "search by a learned potential (OrbMol-v2) plus a model of solvation, 4 runs (12 to 13 atoms): 18 to 167 s each on 16 vCPUs (AMD EPYC).", "relaxation of the lowest candidates by B3LYP-D4 in C-PCM water, in PySCF, 5 runs (3 to 13 atoms): 17 to 292 s each on 4 vCPUs (AMD EPYC, Intel Xeon).", "vibrations by B3LYP-D4 in C-PCM water, in PySCF, 3 runs (3 to 13 atoms): 7 to 184 s each on 4 vCPUs (AMD EPYC, Intel Xeon).", "search by a learned potential (OrbMol-v2) plus a model of solvation, 2 runs (3 to 4 atoms): 10 to 60 s each on 4 vCPUs (AMD EPYC)."]}